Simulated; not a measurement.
{"material": "BaTi₀.₇₅Ge₀.₂₅O₃/BiGaO₃ on BaTi₀.₇₅Ge₀.₂₅O₃(001)", "family": "junctions of perovskite oxides", "design": {"substrate": "BaTi0.75Ge0.25O3", "face": "001", "first": "BaTi0.75Ge0.25O3", "second": "BiGaO3"}, "junction": "BaTi₀.₇₅Ge₀.₂₅O₃/BiGaO₃ on BaTi₀.₇₅Ge₀.₂₅O₃(001)", "structure": "perovskite", "substrate": "BaTi₀.₇₅Ge₀.₂₅O₃", "face": "(001)", "method": {"program": "dft", "version": "0.2.0 for most permittivities and relaxations of superlattices", "settings": "PAW at 520 eV. Each layer is relaxed in r²SCAN as a strained bulk crystal. Its band edges are those of a dielectric-dependent hybrid, which is PBE0 with its share of exact exchange set once to the inverse of the layer's electronic permittivity in r²SCAN. r²SCAN adds the shifts from a finer k-mesh and from spin–orbit coupling. The potentials at the atoms of an r²SCAN superlattice line up the two layers, whose middles are held while the interfaces relax, and the barriers are the mean of its two interfaces'."}, "check_against_measurements": {"summary": "The barrier for holes was compared with five measured junctions (Schafranek et al., 2011; Treske et al., 2015; Baniecki et al., 2017; Kim et al., 2019; Hoffmann et al., 2026), which are too few for a verdict. Two of the five are photoemission values that their authors think 0.3 and 0.4 eV too small, and two more junctions were left out since laboratories disagree. Its mean error was 0.58 eV in a value, more than the measured values' mean size of 0.34 eV, and 0.43 eV in a change between two junctions, which beats predicting no change (0.73 eV) only through one of the five. Two barriers calculated as 1.1 eV were measured as 0.16 and 0.30 eV, and one calculated as −0.54 eV as 0.15 eV. HSE06, which hadn't been chosen beforehand, did better on the same five, with 0.37 eV in a value and 0.16 eV in a change. The barrier for electrons did worse than predicting no change, with a mean error of 1.2 eV on six junctions, whose values were derived from valence offsets and gaps, or from tunnelling fits that their authors call underestimates (Kim et al., 2017 and 2019; Cho et al., 2021). Alloys and the gaps are unchecked.", "properties": {"barrier for holes": {"bar": "missed, with too few cases, an error in a change of 0.43 eV, against a bar of 0.35 and 0.73 for predicting no change, and an error in a value of 0.58 eV, against a bar of 0.17", "least_change_taken_as_resolved": "0.75 eV"}}, "failed": {"barrier for electrons": "an error in a change of 0.83 eV, against a bar of 0.13 and 0.27 for predicting no change"}}, "warnings": "An alloy is one small ordered cell, the interfaces are undoped, and the atoms don't vibrate. Whether a layer could be grown, or would relax its strain, separate or take another structure, is untested. Each bulk layer keeps a centre of inversion, so a ferroelectric is calculated unpolarised. The superlattice's free planes can polarise. In five junctions with a titanate, barring their moves in the plane changed the r²SCAN line-up by up to 0.05 eV. Relaxed in the DFT code's r²SCAN, eleven alloys' lattice constants lay from 0.1% below to 0.8% above the interpolated ones, so an alloy's strains can be out by that much. Two B cations in equal amounts are in rock-salt order, whose gap may be far from a random alloy's. The layers share an AO plane at one interface and a BO₂ plane at the other, and the barriers are the mean of the two. Those planes leave no charge even where the cations' valences differ, so any electron gas is left out.", "definitions": "The barrier for electrons is the second layer's conduction edge less the first's, and that for holes is the first's valence edge less the second's. Of the four methods, the last is the result, and the only one that the check against measurements speaks of. The substrate only sets the lattice in the plane. Strain is positive under tension, against a lattice that in an alloy is interpolated linearly between calculated ones.", "barriers_from_the_first_layer_into_the_second_eV": {"r²SCAN": {"electrons": 1.591, "holes": -0.861}, "HSE06": {"electrons": 1.341, "holes": -1.08}, "dielectric-dependent hybrid": {"electrons": 1.345, "holes": -1.107}, "that hybrid with spin–orbit coupling": {"electrons": 0.703, "holes": -1.067}}, "calculated_alignment": "staggered (type II)", "layers": [{"material": "BaTi₀.₇₅Ge₀.₂₅O₃", "is_an_ordered_model_of_an_alloy": true, "strains_along_the_cell_vectors_in_the_plane_percent": [0.0, 0.0], "principal_strains_in_the_plane_percent": [0.0, 0.0], "strain_along_the_growth_percent": -0.11, "mean_bonds_A": {"Ti–O": 1.997, "Ge–O": 1.956}, "mean_B_O_B_angles_degrees": {"in the plane": 180.0, "across the plane": 180.0}, "electronic_permittivity_r2scan": 5.62, "share_of_exact_exchange": 0.178, "orbitals_of_the_edges_r2scan": {"valence": {"O 2p": 1.0}, "conduction": {"Ti 3d": 0.999}}, "gap_eV": {"r²SCAN": 2.192, "HSE06": 3.262, "dielectric-dependent hybrid": 3.352, "that hybrid with spin–orbit coupling": 3.346}, "structure_before_relaxing_A": {"symbols": ["O", "O", "O", "O", "O", "O", "O", "O", "O", "O", "O", "O", "Ti", "Ti", "Ti", "Ge", "Ba", "Ba", "Ba", "Ba"], "cell": [[5.622, 0.0, 0.0], [0.0, 5.622, 0.0], [0.0, 0.0, 7.95]], "positions": [[1.26495, 1.54605, -0.198768], [4.07595, 1.26495, 0.198768], [1.54605, 4.35705, -0.198768], [4.35705, 4.07595, 0.198768], [0.281075, 0.0, 1.9875], [2.529925, 2.811, 1.9875], [1.26495, 1.54605, 4.173768], [4.07595, 1.26495, 3.776232], [1.54605, 4.35705, 4.173768], [4.35705, 4.07595, 3.776232], [-0.281075, 0.0, 5.9625], [3.092075, 2.811, 5.9625], [0.0, 0.0, 0.0], [2.811, 2.811, 0.0], [0.0, 0.0, 3.975], [2.811, 2.811, 3.975], [2.811, 0.0, 1.9875], [0.0, 2.811, 1.9875], [2.811, 0.0, 5.9625], [0.0, 2.811, 5.9625]]}, "structure_after_relaxing_A": {"symbols": ["O", "O", "O", "O", "O", "O", "O", "O", "O", "O", "O", "O", "Ti", "Ti", "Ti", "Ge", "Ba", "Ba", "Ba", "Ba"], "cell": [[5.622, 0.0, 0.0], [0.0, 5.622, 0.0], [-5e-06, 1.5e-05, 7.941402]], "positions": [[1.40692, 1.406944, 7.941404], [4.215071, 1.406929, -0.0], [1.406925, 4.215087, 7.941402], [4.215075, 4.215072, -3e-06], [-5e-06, 9e-06, 1.993568], [2.810995, 2.811009, 2.022675], [1.425488, 1.425497, 3.970698], [4.196516, 1.425491, 3.970703], [1.425479, 4.196524, 3.970699], [4.196508, 4.196519, 3.970704], [5.622, 7e-06, 5.947834], [2.811001, 2.811007, 5.918727], [-0.0, -0.0, 0.0], [2.811, 2.811, 0.0], [-2e-06, 8e-06, 3.970701], [2.810998, 2.811008, 3.970701], [2.810998, 9e-06, 1.996717], [-7e-06, 2.811008, 1.996717], [2.810997, 6e-06, 5.944685], [2e-06, 2.811007, 5.944684]]}}, {"material": "BiGaO₃", "is_an_ordered_model_of_an_alloy": false, "strains_along_the_cell_vectors_in_the_plane_percent": [2.5, 2.5], "principal_strains_in_the_plane_percent": [2.5, 2.5], "strain_along_the_growth_percent": -2.58, "mean_bonds_A": {"Ga–O": 2.018}, "mean_B_O_B_angles_degrees": {"in the plane": 152.4, "across the plane": 149.2}, "electronic_permittivity_r2scan": 6.29, "share_of_exact_exchange": 0.159, "orbitals_of_the_edges_r2scan": {"valence": {"O 2s": 0.008, "O 2p": 0.829, "Ga 4p": 0.008, "Bi 6s": 0.147}, "conduction": {"O 2s": 0.116, "O 2p": 0.195, "Bi 6p": 0.685}}, "gap_eV": {"r²SCAN": 2.922, "HSE06": 3.523, "dielectric-dependent hybrid": 3.591, "that hybrid with spin–orbit coupling": 2.982}, "structure_before_relaxing_A": {"symbols": ["O", "O", "O", "O", "O", "O", "O", "O", "O", "O", "O", "O", "Ga", "Ga", "Ga", "Ga", "Bi", "Bi", "Bi", "Bi"], "cell": [[5.622, 0.0, 0.0], [0.0, 5.622, 0.0], [0.0, 0.0, 7.643025]], "positions": [[1.26495, 1.54605, -0.191075], [4.07595, 1.26495, 0.191075], [1.54605, 4.35705, -0.191075], [4.35705, 4.07595, 0.191075], [0.281101, 0.0, 1.910756], [2.529899, 2.811, 1.910756], [1.26495, 1.54605, 4.012587], [4.07595, 1.26495, 3.630438], [1.54605, 4.35705, 4.012587], [4.35705, 4.07595, 3.630438], [-0.281101, 0.0, 5.732269], [3.092101, 2.811, 5.732269], [0.0, 0.0, 0.0], [2.811, 2.811, 0.0], [0.0, 0.0, 3.821512], [2.811, 2.811, 3.821512], [2.811, 0.0, 1.910756], [0.0, 2.811, 1.910756], [2.811, 0.0, 5.732269], [0.0, 2.811, 5.732269]]}, "structure_after_relaxing_A": {"symbols": ["O", "O", "O", "O", "O", "O", "O", "O", "O", "O", "O", "O", "Ga", "Ga", "Ga", "Ga", "Bi", "Bi", "Bi", "Bi"], "cell": [[5.622, 0.0, 0.0], [0.0, 5.622, 0.0], [0.0, 0.0, 7.557062]], "positions": [[1.152482, 1.644078, 7.213857], [3.963482, 1.166922, 0.343205], [1.658518, 4.455078, 7.213857], [4.469518, 3.977922, 0.343205], [0.50016, 0.143486, 1.889266], [2.31084, 2.954486, 1.889266], [1.152482, 1.644078, 4.121736], [3.963482, 1.166922, 3.435326], [1.658518, 4.455078, 4.121736], [4.469518, 3.977922, 3.435326], [5.12184, -0.143486, 5.667797], [3.31116, 2.667514, 5.667797], [0.0, 0.0, 0.0], [2.811, 2.811, 0.0], [0.0, 0.0, 3.778531], [2.811, 2.811, 3.778531], [2.852967, -0.249966, 1.889266], [-0.041967, 2.561034, 1.889266], [2.769033, 0.249966, 5.667797], [0.041967, 3.060966, 5.667797]]}}], "superlattice": {"thicknesses_A": {"BaTi₀.₇₅Ge₀.₂₅O₃": 21.8, "BiGaO₃": 24.6}, "atoms_held": [1, 3, 6, 8, 11, 14, 17, 20, 23, 26, 29, 31, 34, 36, 39, 42, 45, 48, 51, 53, 56, 59, 63, 66, 70, 73, 76, 79, 82, 85, 89, 92, 95, 98, 102, 105, 108, 111, 115, 118], "structure_before_relaxing_A": {"symbols": ["O", "O", "O", "O", "O", "O", "O", "O", "O", "O", "O", "O", "O", "O", "O", "O", "O", "O", "O", "O", "O", "O", "O", "O", "O", "O", "O", "O", "O", "O", "O", "O", "O", "Ti", "Ti", "Ti", "Ti", "Ti", "Ti", "Ti", "Ti", "Ge", "Ge", "Ge", "Ba", "Ba", "Ba", "Ba", "Ba", "Ba", "Ba", "Ba", "Ba", "Ba", "Ba", "O", "O", "O", "O", "O", "O", "O", "O", "O", "O", "O", "O", "O", "O", "O", "O", "O", "O", "O", "O", "O", "O", "O", "O", "O", "O", "O", "O", "O", "O", "O", "O", "O", "O", "O", "O", "O", "O", "O", "Ga", "Ga", "Ga", "Ga", "Ga", "Ga", "Ga", "Ga", "Ga", "Ga", "Ga", "Ga", "Ga", "Bi", "Bi", "Bi", "Bi", "Bi", "Bi", "Bi", "Bi", "Bi", "Bi", "Bi", "Bi", "Bi"], "cell": [[5.622, 0.0, 0.0], [0.0, 5.622, 0.0], [-1.4e-05, 4.1e-05, 46.399307]], "positions": [[1.406925, 1.406929, 2e-06], [1.40692, 1.406944, 7.941404], [1.406915, 1.406959, 15.882806], [4.215066, 1.406944, 7.941402], [4.215061, 1.406959, 15.882804], [1.40693, 4.215072, 0.0], [1.406925, 4.215087, 7.941402], [1.40692, 4.215102, 15.882804], [4.21507, 4.215087, 7.941399], [4.215065, 4.215102, 15.882801], [5.621995, 9e-06, 1.993568], [5.62199, 2.4e-05, 9.93497], [5.621985, 3.9e-05, 17.876372], [2.810995, 2.811009, 2.022675], [2.81099, 2.811024, 9.964077], [2.810985, 2.811039, 17.905479], [1.425488, 1.425497, 3.970698], [1.425483, 1.425512, 11.9121], [1.425478, 1.425527, 19.853502], [4.196516, 1.425491, 3.970703], [4.196511, 1.425506, 11.912105], [4.196506, 1.425521, 19.853507], [1.425479, 4.196524, 3.970699], [1.425474, 4.196539, 11.912101], [1.425469, 4.196554, 19.853503], [4.196508, 4.196519, 3.970704], [4.196503, 4.196534, 11.912106], [4.196498, 4.196549, 19.853508], [-0.0, 7e-06, 5.947834], [5.621995, 2.2e-05, 13.889236], [2.811001, 2.811007, 5.918727], [2.810996, 2.811022, 13.860129], [2.810991, 2.811037, 21.801531], [-0.0, -0.0, 0.0], [5.621995, 1.5e-05, 7.941402], [5.62199, 3e-05, 15.882804], [2.810995, 2.811015, 7.941402], [2.81099, 2.81103, 15.882804], [5.621998, 8e-06, 3.970701], [5.621993, 2.3e-05, 11.912103], [5.621988, 3.8e-05, 19.853505], [2.810998, 2.811008, 3.970701], [2.810993, 2.811023, 11.912103], [2.810988, 2.811038, 19.853505], [2.810998, 9e-06, 1.996717], [2.810993, 2.4e-05, 9.938119], [2.810988, 3.9e-05, 17.879521], [5.621993, 2.811008, 1.996717], [5.621988, 2.811023, 9.938119], [5.621983, 2.811038, 17.879521], [2.810997, 6e-06, 5.944685], [2.810992, 2.1e-05, 13.886087], [2e-06, 2.811007, 5.944684], [-3e-06, 2.811022, 13.886086], [5.621992, 2.811037, 21.827488], [1.152468, 1.644119, 23.384916], [1.152468, 1.644119, 30.941978], [1.152468, 1.644119, 38.49904], [3.963468, 1.166963, 24.071326], [3.963468, 1.166963, 31.628388], [3.963468, 1.166963, 39.18545], [3.963482, 1.166922, 0.343205], [1.658504, 4.455119, 23.384916], [1.658504, 4.455119, 30.941978], [1.658504, 4.455119, 38.49904], [4.469504, 3.977963, 24.071326], [4.469504, 3.977963, 31.628388], [4.469504, 3.977963, 39.18545], [4.469518, 3.977922, 0.343205], [0.500146, 0.143527, 25.617387], [0.500146, 0.143527, 33.174449], [0.500146, 0.143527, 40.731511], [2.310826, 2.954527, 25.617387], [2.310826, 2.954527, 33.174449], [2.310826, 2.954527, 40.731511], [1.152468, 1.644119, 27.849857], [1.152468, 1.644119, 35.406919], [1.152468, 1.644119, 42.963981], [3.963468, 1.166963, 27.163447], [3.963468, 1.166963, 34.720509], [3.963468, 1.166963, 42.277571], [1.658504, 4.455119, 27.849857], [1.658504, 4.455119, 35.406919], [1.658504, 4.455119, 42.963981], [4.469504, 3.977963, 27.163447], [4.469504, 3.977963, 34.720509], [4.469504, 3.977963, 42.277571], [5.121826, 5.478555, 21.838856], [5.121826, 5.478555, 29.395918], [5.121826, 5.478555, 36.95298], [5.121826, 5.478555, 44.510042], [3.311146, 2.667555, 29.395918], [3.311146, 2.667555, 36.95298], [3.311146, 2.667555, 44.510042], [5.621986, 4.1e-05, 23.728121], [5.621986, 4.1e-05, 31.285183], [5.621986, 4.1e-05, 38.842245], [2.810986, 2.811041, 23.728121], [2.810986, 2.811041, 31.285183], [2.810986, 2.811041, 38.842245], [2.811, 2.811, -0.0], [5.621986, 4.1e-05, 27.506652], [5.621986, 4.1e-05, 35.063714], [5.621986, 4.1e-05, 42.620776], [2.810986, 2.811041, 27.506652], [2.810986, 2.811041, 35.063714], [2.810986, 2.811041, 42.620776], [2.852953, 5.372075, 25.617387], [2.852953, 5.372075, 33.174449], [2.852953, 5.372075, 40.731511], [5.580019, 2.561075, 25.617387], [5.580019, 2.561075, 33.174449], [5.580019, 2.561075, 40.731511], [2.769019, 0.250007, 21.838856], [2.769019, 0.250007, 29.395918], [2.769019, 0.250007, 36.95298], [2.769019, 0.250007, 44.510042], [0.041953, 3.061007, 29.395918], [0.041953, 3.061007, 36.95298], [0.041953, 3.061007, 44.510042]]}, "structure_after_relaxing_A": {"symbols": ["O", "O", "O", "O", "O", "O", "O", "O", "O", "O", "O", "O", "O", "O", "O", "O", "O", "O", "O", "O", "O", "O", "O", "O", "O", "O", "O", "O", "O", "O", "O", "O", "O", "Ti", "Ti", "Ti", "Ti", "Ti", "Ti", "Ti", "Ti", "Ge", "Ge", "Ge", "Ba", "Ba", "Ba", "Ba", "Ba", "Ba", "Ba", "Ba", "Ba", "Ba", "Ba", "O", "O", "O", "O", "O", "O", "O", "O", "O", "O", "O", "O", "O", "O", "O", "O", "O", "O", "O", "O", "O", "O", "O", "O", "O", "O", "O", "O", "O", "O", "O", "O", "O", "O", "O", "O", "O", "O", "O", "Ga", "Ga", "Ga", "Ga", "Ga", "Ga", "Ga", "Ga", "Ga", "Ga", "Ga", "Ga", "Ga", "Bi", "Bi", "Bi", "Bi", "Bi", "Bi", "Bi", "Bi", "Bi", "Bi", "Bi", "Bi", "Bi"], "cell": [[5.622, 0.0, 0.0], [0.0, 5.622, 0.0], [-1.4e-05, 4.1e-05, 46.399307]], "positions": [[1.410036, 1.372937, -0.085014], [1.40692, 1.406944, 7.941404], [1.35411, 1.389514, 15.874541], [4.215066, 1.406944, 7.941402], [4.162535, 1.419771, 15.876914], [1.515111, 4.264778, -0.069608], [1.406925, 4.215087, 7.941402], [1.355667, 4.2252, 15.870404], [4.21507, 4.215087, 7.941399], [4.163471, 4.193966, 15.87846], [5.649034, -0.005425, 2.034737], [5.62199, 2.4e-05, 9.93497], [5.621286, -0.011182, 17.850588], [2.789307, 2.803071, 2.108344], [2.81099, 2.811024, 9.964077], [2.802848, 2.805214, 17.899931], [1.417806, 1.408525, 4.018496], [1.425483, 1.425512, 11.9121], [1.50198, 1.38855, 19.886697], [4.209062, 1.41469, 4.004809], [4.196511, 1.425506, 11.912105], [4.252196, 1.400414, 19.770232], [1.418171, 4.197098, 4.023075], [1.425474, 4.196539, 11.912101], [1.476539, 4.186142, 19.873417], [4.203279, 4.201467, 4.001693], [4.196503, 4.196534, 11.912106], [4.219777, 4.194817, 19.799636], [-0.004753, -0.000421, 5.97857], [5.621995, 2.2e-05, 13.889236], [2.815697, 2.806897, 5.935925], [2.810996, 2.811022, 13.860129], [2.903778, 2.665294, 21.667705], [-0.114384, 0.076132, 0.126386], [5.621995, 1.5e-05, 7.941402], [5.705493, -0.002674, 15.866757], [2.810995, 2.811015, 7.941402], [2.89847, 2.809335, 15.86583], [5.615979, 0.011018, 4.027016], [5.621993, 2.3e-05, 11.912103], [5.44781, -0.006472, 19.801274], [2.807448, 2.813784, 3.988739], [2.810993, 2.811023, 11.912103], [2.766051, 2.840327, 19.825118], [2.781483, -0.012493, 2.033634], [2.810993, 2.4e-05, 9.938119], [2.774313, -0.002577, 17.870726], [5.633943, 2.830777, 2.037105], [5.621988, 2.811023, 9.938119], [5.643402, 2.805376, 17.864104], [2.809512, -0.001539, 5.961322], [2.810992, 2.1e-05, 13.886087], [-0.000385, 2.813495, 5.961809], [-3e-06, 2.811022, 13.886086], [5.578133, 2.856645, 21.819412], [1.493105, 1.374743, 23.511712], [1.152468, 1.644119, 30.941978], [1.260366, 1.594713, 38.464656], [4.228064, 1.422851, 23.898881], [3.963468, 1.166963, 31.628388], [4.105493, 1.279457, 39.190388], [4.228104, 1.358543, 0.118998], [1.629055, 4.377497, 23.581222], [1.658504, 4.455119, 30.941978], [1.724569, 4.47305, 38.59899], [4.345272, 4.145366, 23.890452], [4.469504, 3.977963, 31.628388], [4.527197, 3.988397, 39.063955], [4.350975, 4.14297, 0.039754], [0.39232, 0.03228, 25.62296], [0.500146, 0.143527, 33.174449], [0.446411, 0.066091, 40.712671], [2.763073, 3.024368, 25.622653], [2.310826, 2.954527, 33.174449], [2.753221, 2.998165, 40.740633], [1.296051, 1.553645, 27.873995], [1.152468, 1.644119, 35.406919], [1.321058, 1.449423, 42.974824], [4.135212, 1.351115, 27.153781], [3.963468, 1.166963, 34.720509], [4.117672, 1.294932, 42.330284], [1.721785, 4.4823, 27.722412], [1.658504, 4.455119, 35.406919], [1.734118, 4.414663, 42.741318], [4.526915, 4.014734, 27.334307], [4.469504, 3.977963, 34.720509], [4.545326, 4.001955, 42.544129], [5.736505, 5.637163, 21.741929], [5.227774, 5.448355, 29.402646], [5.121826, 5.478555, 36.95298], [5.657822, 5.437102, 44.522116], [3.294421, 2.724673, 29.423126], [3.311146, 2.667555, 36.95298], [3.150377, 2.75617, 44.539673], [5.535029, 0.007695, 23.75292], [5.621986, 4.1e-05, 31.285183], [5.5917, 0.026845, 38.833765], [2.788304, 2.806789, 23.648646], [2.810986, 2.811041, 31.285183], [2.791827, 2.806331, 38.794562], [2.776283, 2.829004, 0.074258], [5.561759, 0.077231, 27.497663], [5.621986, 4.1e-05, 35.063714], [5.556124, 0.040024, 42.578374], [2.749459, 2.817226, 27.561393], [2.810986, 2.811041, 35.063714], [2.699399, 2.722789, 42.678747], [2.557957, 5.309614, 25.525988], [2.852953, 5.372075, 33.174449], [2.602024, 5.280149, 40.785682], [5.16144, 2.68309, 25.629589], [5.580019, 2.561075, 33.174449], [5.187791, 2.596138, 40.719518], [2.363456, 0.215262, 21.828946], [2.585432, 0.261403, 29.407711], [2.769019, 0.250007, 36.95298], [2.330105, 0.115083, 44.568815], [-0.120496, 3.146478, 29.351601], [0.041953, 3.061007, 36.95298], [-0.314511, 3.140468, 44.537406]]}}, "run_times": ["r²SCAN relaxation of a strained layer in the DFT code, 4 runs (20 atoms): 34 to 54 s each on 16 vCPUs (Intel Xeon).", "r²SCAN bands and permittivity of a strained layer in the DFT code, 2 runs (20 atoms): 44 to 80 s each on 16 vCPUs (AMD EPYC, Intel Xeon).", "r²SCAN, HSE06, dielectric-dependent hybrid and spin–orbit levels of a strained layer in the DFT code, 2 runs (20 atoms): 146 to 225 s each on 16 vCPUs (Intel Xeon).", "r²SCAN relaxation of the superlattice (120 atoms): 820 s on 16 vCPUs (Intel Xeon)."]}